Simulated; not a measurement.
{"formula": "Mo2Te3Se", "space_group": "P-6m2", "property": "orbital make-up of the electronic states", "method": {"name": "r²SCAN+rVV10, with Löwdin's projections of the states", "program": "our DFT code", "known_error": "In our tests on 61 crystals, our DFT code and VASP agreed within 0.05 eV on a centre and 1 point on a share nine times in ten, but another choice of orbitals often changes a share by 10 to 60% of itself, and typically moves a centre by 0.1 eV, or by 0.3 for an early metal's d and 0.7 for a metal's p."}, "notes": ["Our DFT code projects the states on free atoms' orbitals, made orthogonal by Löwdin's method, and our own script averages over energy, so counts and shares are approximate.", "A shell's centre is the mean energy of the middle 80% of its filled states, over all its element's atoms, and its marks are the means around their 10% and 90% points. Its count includes its share of the bonds, so a formally empty shell has one too.", "Energies are from the valence-band top, and states are counted down to −17 eV. A shell may have gaps between its marks, so its centre is a mean and needn't be a level. Weight in a distant band can pull a mark far out, and the centre too.", "The shares of the highest filled and the lowest empty state are means over any states that are degenerate with them. Those within 0.3 eV can differ, since a flatter band nearby can outweigh that state.", "The rest of the states lies in shells that aren't named, such as most elements' outer s, or in no orbital, as between the atoms. Most metals' empty p shells aren't projected on, so their neighbours' counts and shares take in part of that weight.", "These states are calculated without spin–orbit coupling, which would split Se 4p and Te 5p."], "caution": "The crystal's structure or ground state is in some doubt; see the notes after the results.", "values": {"filled_shells": {"Mo 4d": {"electrons_per_atom": 5.4, "centre_eV": -2.46, "lower_mark_eV": -6.4, "upper_mark_eV": -0.6}, "Te 5s": {"electrons_per_atom": 1.8, "centre_eV": -11.28, "lower_mark_eV": -12.5, "upper_mark_eV": -6.7}, "Te 5p": {"electrons_per_atom": 4.1, "centre_eV": -3.07, "lower_mark_eV": -5.3, "upper_mark_eV": -0.8}, "Se 4p": {"electrons_per_atom": 4.2, "centre_eV": -3.69, "lower_mark_eV": -5.6, "upper_mark_eV": -1.7}}, "shares_within_0.3_eV_of_the_valence_band_top_percent": {"Mo 4d": 64, "Te 5p": 30, "Se 4p": 2, "Te 5s": 1, "the rest": 3}, "shares_within_0.3_eV_of_the_conduction_band_bottom_percent": {"Mo 4d": 85, "Se 4p": 10, "the rest": 5}, "shares_of_the_highest_filled_state_percent": {"Mo 4d": 83, "Te 5p": 15, "the rest": 2}, "shares_of_the_lowest_empty_state_percent": {"Mo 4d": 85, "Se 4p": 9, "the rest": 7}}, "structure": {"cell": {"a": 3.479, "c": 27.843}, "sites": [["Mo", "1a", 0, 0, 0], ["Mo", "1b", 0, 0, 0.5], ["Mo", "2h", "1/3", "2/3", 0.2429], ["Te", "2g", 0, 0, 0.1776], ["Te", "2g", 0, 0, 0.3082], ["Te", "2h", "1/3", "2/3", 0.4347], ["Se", "2h", "1/3", "2/3", 0.0576]], "relaxed_in": "r²SCAN+rVV10", "starting_structure": "a calculated one from the Alexandria database"}, "ground_state": {"method": "r²SCAN+rVV10", "program": "our DFT code", "energy_above_hull_meV_per_atom": 23, "magnetic_order": "none"}, "notes_on_the_results": {"notes": ["The remaining notes are on the crystal's structure and ground state.", "The crystal's relaxation began in space group P3m1 with 12 atoms in the primitive cell, and ended within 0.03 Å of the higher symmetry of space group P-6m2.", "In r²SCAN+rVV10, a gap as narrow as this crystal's is often half the real one, or less."]}, "run_times": {"this_property": ["Our DFT code, r²SCAN+rVV10 single point with density of states (12 atoms, 300 k-points, 972-point k-mesh for the density of states): 42 s on 16 vCPUs (AMD EPYC)."]}}